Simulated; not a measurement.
{"formula": "MgV2O5", "space_group": "Cmcm", "property": "Bader charges", "method": {"name": "r²SCAN+U (U = 1 eV on V), with Bader's analysis of the density", "program": "our DFT code", "known_error": "In our tests on over 100 crystals, our DFT code's and VASP's mean charges of an element differed by 0.01 e in the median, and by about 0.3 e at most, in perchlorates, where our DFT code's match a calculation with all the electrons."}, "notes": ["Sites are numbered by element in the order of the structure's list, and are given only where an element's atoms differ by 0.05 e or more.", "A Bader charge is not an oxidation state: in a salt it's usually smaller, and in an alloy it also counts how the atoms share the space.", "Our own script averages the atoms' charges, and gives any maximum of the density on a bond between two like atoms of a non-metal or metalloid to those atoms.", "The remaining notes are on the crystal's structure and ground state.", "r²SCAN+U can choose the wrong magnetic order, or give one to a crystal that really has none.", "A U can give moments to a compound with one d electron that really has none, as it does the metal SrVO₃, and VO₂, whose ions really pair."], "structure": {"cell": {"a": 3.672, "b": 9.989, "c": 11.024}, "sites": [["Mg", "4c", 0, 0.1111, 0.25], ["V", "8f", 0, 0.1999, 0.5972], ["O", "4c", 0, 0.6981, 0.25], ["O", "8f", 0, 0.041, 0.6274], ["O", "8f", 0, 0.2361, 0.0779]], "relaxed_in": "r²SCAN+U (U = 1 eV on V)", "starting_structure": "a calculated one from the Materials Project"}, "values": {"mean_charges_e": {"Mg": 1.77, "V": 2.13, "O": -1.2}, "charges_of_unlike_sites_e": {"O1": -1.41, "O2": -1.03, "O3": -1.28}, "mean_basin_volumes_Å3": {"Mg": 4.9, "V": 8.0, "O": 15.9}}, "ground_state": {"method": "r²SCAN+U", "program": "our DFT code", "energy_above_hull_meV_per_atom": 20, "magnetic_order": "antiferromagnetic"}, "run_times": {"this_property": ["Our DFT code, r²SCAN+U single point with Bader charges (32 atoms, 96 k-points, spin-polarised): 43 s on 16 vCPUs (Intel Xeon)."]}}